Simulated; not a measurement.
{"formula": "Tl3La2BiSe6", "space_group": "C2/m", "property": "refractive index and optical absorption", "method": {"name": "r²SCAN with spin–orbit coupling, by independent particles, with the shift that would give HSE06's gap without the coupling, and without excitons, local fields or phonons", "program": "dft", "known_error": "In our tests it missed 15 measured gaps of compounds of Tl, Pb or Bi by 0.4 eV on average, mostly too low, and eight refractive indices were 4% too high."}, "notes": ["Each transition is smeared by 0.1 eV, which limits how well an onset is placed.", "r²SCAN misplaces the f levels of La, so the transitions from or to them are unreliable.", "The remaining notes are on the crystal's structure and ground state.", "Without spin–orbit coupling, the gap in r²SCAN+rVV10 of a compound of Pb, Bi or Po can be far wider than the real one, as it is in PbTe and Bi₂Te₃.", "With spin–orbit coupling a gap in r²SCAN+rVV10 is usually too narrow, so it needn't be nearer the real one than the gap without."], "structure": {"cell": {"a": 7.516, "b": 13.02, "c": 7.997, "beta": 108.29}, "sites": [["Tl", "2a", 0, 0, 0], ["Tl", "4g", 0, 0.3312, 0], ["La", "4h", 0, 0.1664, 0.5], ["Bi", "2d", 0, 0.5, 0.5], ["Se", "4i", 0.2442, 0, 0.7183], ["Se", "8j", 0.2361, 0.3356, 0.715]], "relaxed_in": "r²SCAN+rVV10", "starting_structure": "a calculated one from the Alexandria database"}, "values": {"refractive_index_at_long_wavelengths": 3.14, "electronic_permittivity": 9.85, "refractive_index_at_589_nm": 4.03, "refractive_index_at_589_nm_by_polarisation": {"at 15° from c": 4.0, "at 33° from a": 4.05, "along b": 4.06}, "birefringence_at_long_wavelengths": 0.049, "birefringence_at_589_nm": 0.057, "abbe_number": null, "onset_of_direct_absorption_at_1_per_μm_eV": 1.72, "onset_above_band_gap_eV": 0.76, "onset_of_direct_absorption_at_10_per_μm_eV": 1.98, "direct_absorption_at_589_nm_per_μm": 18, "efficiency_of_an_ideal_solar_cell_0.5_μm_thick_by_direct_absorption_percent": 13.3}, "ground_state": {"method": "r²SCAN+rVV10", "program": "dft", "energy_above_hull_meV_per_atom": 5, "magnetic_order": "none"}, "notes_on_the_results": {"notes": ["Every transition is moved up by 0.25 eV, which without the coupling would make the least direct gap 2.12 eV, as in HSE06. The coupling narrows r²SCAN's least direct gap by 0.46 eV, to 1.42 eV, which the shift makes 1.66 eV. It narrows r²SCAN's band gap by 0.45 eV, and the same change turns the 1.41 eV in HSE06 into 0.96 eV.", "Some polarisation reaches 1 per μm at 1.66 eV, and at 1.76 eV all of them do, a spread of 0.09 eV. The first polarisation lies nearly perpendicular to the ab plane and the last along b, 90° apart.", "Up to 9 eV, the mean ε₂, smoothed by 0.1 eV, has a peak of 14 at 4.2 eV.", "Light of 589 nm lies above the direct gap, so the index there is the real part of a complex one, which we haven't tested and which can change fast with the wavelength. The mean index doesn't rise from 656 nm to 486, where it is 4.04 and 3.56, so it has no Abbe number.", "Sunlight (AM1.5G) offers 50.5 mA/cm² above the band gap of 0.96 eV, of which a film 500 nm thick on a mirror, with no reflection at its front, absorbs 22.2 by direct transitions. With only the radiative loss of a perfect absorber with that gap, a film's efficiency would be 13.3%. With so indirect a gap a real film also absorbs with a phonon's help, as silicon does, and could be far more efficient.", "Without the coupling, by the same functional and shift, absorption would reach 1 per μm at 2.26 eV, which is 0.85 eV above its band gap of 1.41 eV; the spread between polarisations would be 0.14 eV; the index at 589 nm would be 3.57; a film's efficiency would be 10.1%."]}, "run_times": {"this_property": ["r²SCAN single point, 2 runs (12 atoms): 5 s (3×3×3 k-mesh) and 15 s (108 k-points) on 4 vCPUs (AMD EPYC).", "r²SCAN single point with band energies (12 atoms, 3×3×3 k-mesh, bands at 69 k-points): 12 s on 16 vCPUs (Intel Xeon).", "r²SCAN single point with band energies, 2 runs (12 atoms, 3×3×3 k-mesh): 8 s (bands at 21 k-points) and 9 s (bands at 15 k-points) on 4 vCPUs (AMD EPYC).", "HSE06 single point with band energies (12 atoms, 36 k-points, bands at 3 k-points): 68 s on 16 vCPUs (Intel Xeon).", "r²SCAN+SOC single point with band energies (12 atoms, 3×3×3 k-mesh, with a search for the band edges over many further k-points): 21 s on 16 vCPUs (Intel Xeon).", "r²SCAN+SOC single point with independent-particle optics (12 atoms, 100 k-points, 800-point k-mesh for the optics, 350 bands): 23 min on 16 vCPUs (Intel Xeon).", "r²SCAN single point with independent-particle optics (12 atoms, 100 k-points, 800-point k-mesh for the optics, 175 bands): 70 s on 16 vCPUs (Intel Xeon).", "r²SCAN single point with independent-particle optics (12 atoms, 45 k-points, 175 bands, k·p interpolation between the k-points): 2.1 min on 4 vCPUs (AMD EPYC).", "Together these used 7.1 vCPU-hours."]}}